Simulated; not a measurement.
{"formula": "HfFeP", "space_group": "P-62m", "property": "plasma frequency and Fermi velocity", "method": {"name": "r²SCAN", "program": "The DFT code and BoltzTraP2 26.3.1", "known_error": "In our tests on 28 metals, its plasma frequencies missed the measured ones by 13% in the median and were mostly too high, most of all in the magnets Fe and FeSn, at 1.7 and 2.6 times the measured."}, "notes": ["BoltzTraP2 interpolated the bands from 375 irreducible k-points. The sums over the Fermi surface are at 300 K, without spin–orbit coupling, averaged over magnetic domains. The plasma frequency is Drude's, unscreened. All electrons are taken to have one mean free path λ, which isn't calculated. Correlations that make electrons heavier are left out.", "These are the figures of the magnetic order that is given, and can change much with that order.", "The remaining notes are on the crystal's structure and ground state.", "r²SCAN can give a metal moments that are too large, or that the real one lacks, and can choose the wrong order."], "caution": "The crystal's structure or ground state is in some doubt; see the notes after the results.", "values": {"plasma_frequency_eV": 2.09, "rms_fermi_velocity_1e5_m_per_s": 2.95, "resistivity_times_mean_free_path_1e-16_ohm_m2": 35.3, "lowest_plasma_frequency_eV": 1.34, "highest_plasma_frequency_eV": 3.08, "resistivity_times_mean_free_path_along_best_axis_1e-16_ohm_m2": 17.1, "resistivity_times_mean_free_path_along_worst_axis_1e-16_ohm_m2": 75.4}, "structure": {"cell": {"a": 6.449, "c": 3.499}, "sites": [["Hf", "3f", 0.4058, 0, 0], ["Fe", "3g", 0.7496, 0, 0.5], ["P", "1a", 0, 0, 0], ["P", "2d", "1/3", "2/3", 0.5]], "relaxed_in": "r²SCAN", "starting_structure": "a calculated one from the Alexandria database"}, "ground_state": {"method": "r²SCAN", "program": "dft", "energy_above_hull_meV_per_atom": 0, "magnetic_order": "antiferromagnetic"}, "notes_on_the_results": {"notes": ["The plasma frequency is 1.34 eV in the ab plane and 3.08 along c, with a root mean square of 2.09. On their own k-mesh, these sums have 0.27 states per eV and atom at the Fermi level.", "The resistivity times λ is 75.4 × 10⁻¹⁶ Ω m² in the ab plane and 17.1 along c, with a harmonic mean of 35.3.", "The remaining notes are on the crystal's structure and ground state.", "A non-collinear magnetic order, of which none was calculated, is likely to be lower.", "In its magnetic order, a distortion shifts atoms by up to 0.02 Å, which is averaged out in the structure that is given."]}, "run_times": {"this_property": ["r²SCAN single point with band energies, 5 runs (18 atoms, 360 k-points, spin-polarised): from 60 s (bands at 60 k-points) to 3.1 min (bands at 375 k-points) on 16 vCPUs (AMD EPYC), summing to 11 min.", "BoltzTraP2, band interpolation and Boltzmann transport, 3 runs (18 atoms, 14 bands): from 4 s (60 irreducible k-points) to 6 s (375 irreducible k-points) on 4 vCPUs (AMD EPYC), summing to 15 s.", "Together these used 3.0 vCPU-hours."]}}